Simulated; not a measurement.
{"formula": "KPd2F5", "space_group": "Pnma", "property": "magnetic ground state among collinear orders", "method": {"name": "r²SCAN", "program": "dft", "known_error": "On insulators without a U in our tests, it told rightly whether a magnet has a net moment or is an antiferromagnet in 124 of 135, missed measured ordered moments by 0.4 μB on average, and gave an order to 9 of 22 that really have none. Its competing phases and elements may have used any of our builds. Put on one zero, their energies agreed within 0.13 meV per atom in nine of ten, but about one magnetic run in fifty ended in another state."}, "notes": ["The moments are spins alone, and a site's is that within a sphere whose radius is about 0.4 of its atom's shortest bond.", "A label such as Pd1 counts that element's sites, in the structure's order."], "caution": "Some of these results are doubtful; see the notes after them.", "values": {"magnetic_order": "antiferromagnetic", "kind_of_order_is_decided_in_this_method": true, "net_moment_μB_per_formula_unit": 0.0, "site_moments_μB": {"Pd1": [1.37, -1.37], "F2": [0.07, -0.07], "F3": [0.06, -0.06]}, "list_of_orders": [{"order": "the ground state's order (spins opposed in all of the Pd1–Pd1 pairs at 3.73 Å, 2/3 at 6.13 Å and none at 7.46 Å)", "energy_meV_per_magnetic_atom": -2.9}, {"order": "spins opposed in half of the Pd1–Pd1 pairs at 3.73 Å, 1/3 at 6.13 Å and all at 7.46 Å", "energy_meV_per_magnetic_atom": -1.3}, {"order": "spins opposed in all of the Pd1–Pd1 pairs at 3.73 Å, 1/3 at 6.13 Å and none at 7.46 Å", "energy_meV_per_magnetic_atom": -0.8}, {"order": "parallel spins", "energy_meV_per_magnetic_atom": 0}]}, "structure": {"cell": {"a": 6.122, "b": 7.465, "c": 10.635}, "sites": [["K", "4c", 0.0146, 0.25, 0.3684], ["Pd", "4a", 0, 0, 0], ["Pd", "4c", 0.194, 0.25, 0.7145], ["F", "4c", 0.0464, 0.25, 0.099], ["F", "8d", 0.1838, 0.0674, 0.5808], ["F", "8d", 0.2101, 0.0562, 0.8405]], "relaxed_in": "r²SCAN", "starting_structure": "a calculated one from the Materials Project"}, "ground_state": {"method": "r²SCAN", "program": "dft", "energy_above_hull_meV_per_atom": 8}, "notes_on_the_results": {"notes": ["By their coarse meshes of k-points, the list's energies can be several meV off.", "Spins are opposed in all of the Pd1–Pd1 pairs at 3.73 Å. The spins form alternating (011) layers, 3.1 Å apart.", "This is the lowest state found from 15 collinear starts. The list's distances and energies, per magnetic atom, are from rougher runs with fewer k-points, on the structure relaxed from parallel spins. With the full k-points, and relaxed only where that promised a gain, this state lies 2.9 meV per magnetic atom below parallel spins. Relaxing this order promised next to no gain, so its structure is the one to which the parallel start relaxed. The list leaves out further states, from +0.8 up. The atoms that count as magnetic here are half of the Pd.", "Without a U, the gap in r²SCAN of a compound with moments on an open d shell can be several times too narrow."]}}